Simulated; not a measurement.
{"series": "Loss of vinyl from M(vinyl)3 as a radical, in the gas", "what_changes": "the central atom, M", "about": "These values are gathered from the members' own records, and the series may have further members that aren't given here. A pair of members is compared in the methods that have both. The methods disagree on it if two put it in opposite orders, each by more than any stated margin, and it's otherwise too close to tell if one is within that margin. Signs are counted likewise. A percentage is null where the mean size is within the margin. Agreement between methods doesn't show that they're right.", "quantities": [{"quantity": "the reaction's enthalpy at 298 K, in kJ/mol", "methods_and_checks": [{"for": ["Sc(vinyl)3", "Y(vinyl)3", "La(vinyl)3"], "about": "Single points, in Gaussian bases, on PBE0-D3(BJ) structures, with shared vibrational and spin–orbit terms. CCSD(T) is in a triple-zeta basis, with MP2's correction to quadruple zeta. A member may never have been made. The check that follows covers only the members that are marked as within it. On 30 measured transition metals' bond enthalpies (nearly all to F, Cl or methyl, and none of them to Zr or Hf), ωB97M-V is off by a mean of 18 kJ/mol (4.8%), and passes the marks that were set beforehand."}, {"for": ["B(vinyl)3", "Al(vinyl)3", "Ga(vinyl)3", "In(vinyl)3", "P(vinyl)3", "As(vinyl)3", "Sb(vinyl)3", "Bi(vinyl)3"], "about": "Single points, in Gaussian bases, on PBE0-D3(BJ) structures, with shared vibrational and spin–orbit terms. CCSD(T) is in a triple-zeta basis, with MP2's correction to quadruple zeta. A member may never have been made. The check that follows covers only the members that are marked as within it. On 36 measured main-group bond enthalpies (nearly all to H, halogens or alkyls, and none of them to Ga or In), ωB97M-V is off by a mean of 10 kJ/mol (3.1%), and passes the marks that were set beforehand."}], "members": [{"member": "Sc(vinyl)3", "ωB97M-V": 352.5, "PBE0-D3(BJ)": 337.7, "r²SCAN-D4": 330.1, "ωB97M(2)": 358.6, "CCSD(T)": 364.6}, {"member": "Y(vinyl)3", "ωB97M-V": 352.4, "PBE0-D3(BJ)": 328.7, "r²SCAN-D4": 321.3, "ωB97M(2)": 341.4, "CCSD(T)": 345.4}, {"member": "La(vinyl)3", "note": "The DFT code warned of La(vinyl)2 in CCSD(T) (large singles), so that method's value is less sure.", "ωB97M-V": 339.6, "PBE0-D3(BJ)": 313.9, "r²SCAN-D4": 302.1, "ωB97M(2)": 327.6, "CCSD(T)": 326.6}, {"member": "B(vinyl)3", "ωB97M-V": 452.2, "PBE0-D3(BJ)": 427.6, "r²SCAN-D4": 397.7, "ωB97M(2)": 465.2, "CCSD(T)": 458.4}, {"member": "Al(vinyl)3", "ωB97M-V": 397.2, "PBE0-D3(BJ)": 368.9, "r²SCAN-D4": 357.0, "ωB97M(2)": 392.1, "CCSD(T)": 385.8}, {"member": "Ga(vinyl)3", "ωB97M-V": 358.6, "PBE0-D3(BJ)": 345.5, "r²SCAN-D4": 331.1, "ωB97M(2)": 363.8, "CCSD(T)": 362.3}, {"member": "In(vinyl)3", "ωB97M-V": 306.7, "PBE0-D3(BJ)": 291.2, "r²SCAN-D4": 272.2, "ωB97M(2)": 309.3, "CCSD(T)": 304.7}, {"member": "P(vinyl)3", "ωB97M-V": 310.5, "PBE0-D3(BJ)": 297.0, "r²SCAN-D4": 273.6, "ωB97M(2)": 316.1, "CCSD(T)": 307.9}, {"member": "As(vinyl)3", "ωB97M-V": 280.2, "PBE0-D3(BJ)": 269.8, "r²SCAN-D4": 247.5, "ωB97M(2)": 290.2, "CCSD(T)": 282.4}, {"member": "Sb(vinyl)3", "ωB97M-V": 266.1, "PBE0-D3(BJ)": 256.5, "r²SCAN-D4": 236.4, "ωB97M(2)": 274.4, "CCSD(T)": 267.9}, {"member": "Bi(vinyl)3", "ωB97M-V": 234.1, "PBE0-D3(BJ)": 227.5, "r²SCAN-D4": 208.3, "ωB97M(2)": 241.6, "CCSD(T)": 238.0}], "agreement": {"margin": 4.0, "all methods": {"on_each_member's_sign": {"agree": 11, "disagree": 0}, "on_each_pair's_order": {"agree": 52, "disagree": 0, "too_close_to_tell": 3}}, "PBE0-D3(BJ) against ωB97M-V": {"on_each_member's_sign": {"agree": 11, "disagree": 0}, "on_each_pair's_order": {"agree": 53, "disagree": 0, "too_close_to_tell": 2}, "mean_difference": -16.9, "mean_absolute_difference_as_percent_of_the_mean_size": 5.1, "mean_absolute_difference_in_changes_between_members_as_percent_of_their_mean_size": 12.0}, "r²SCAN-D4 against ωB97M-V": {"on_each_member's_sign": {"agree": 11, "disagree": 0}, "on_each_pair's_order": {"agree": 52, "disagree": 0, "too_close_to_tell": 3}, "mean_difference": -33.9, "mean_absolute_difference_as_percent_of_the_mean_size": 10.2, "mean_absolute_difference_in_changes_between_members_as_percent_of_their_mean_size": 13.4}, "ωB97M(2) against ωB97M-V": {"on_each_member's_sign": {"agree": 11, "disagree": 0}, "on_each_pair's_order": {"agree": 53, "disagree": 0, "too_close_to_tell": 2}, "mean_difference": 2.75, "mean_absolute_difference_as_percent_of_the_mean_size": 2.4, "mean_absolute_difference_in_changes_between_members_as_percent_of_their_mean_size": 13.1}, "CCSD(T) against ωB97M-V": {"on_each_member's_sign": {"agree": 11, "disagree": 0}, "on_each_pair's_order": {"agree": 52, "disagree": 0, "too_close_to_tell": 3}, "mean_difference": -0.555, "mean_absolute_difference_as_percent_of_the_mean_size": 1.8, "mean_absolute_difference_in_changes_between_members_as_percent_of_their_mean_size": 12.4}}}, {"quantity": "the length of the bond that breaks, in Å", "methods_and_checks": ["Relaxed in PBE0-D3(BJ), in the DFT code. On 33 measured gas-phase bond lengths, PBE0-D3(BJ) is off by a mean of 0.009 Å (0.5%), and passes the marks that were set beforehand."], "members": [{"member": "Sc(vinyl)3", "PBE0-D3(BJ)": 2.141}, {"member": "Y(vinyl)3", "PBE0-D3(BJ)": 2.306}, {"member": "La(vinyl)3", "PBE0-D3(BJ)": 2.447}, {"member": "B(vinyl)3", "PBE0-D3(BJ)": 1.555}, {"member": "Al(vinyl)3", "PBE0-D3(BJ)": 1.943}, {"member": "Ga(vinyl)3", "PBE0-D3(BJ)": 1.943}, {"member": "In(vinyl)3", "PBE0-D3(BJ)": 2.14}, {"member": "P(vinyl)3", "PBE0-D3(BJ)": 1.812}, {"member": "As(vinyl)3", "PBE0-D3(BJ)": 1.944}, {"member": "Sb(vinyl)3", "PBE0-D3(BJ)": 2.14}, {"member": "Bi(vinyl)3", "PBE0-D3(BJ)": 2.235}]}]}